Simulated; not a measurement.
{"material": "amorphous SiO₂/largely crystalline HfO₂ with an oxide layer of 50% Ho and 50% Tl", "family": "dipole layers between amorphous silica and largely crystalline hafnia", "design": {"dopant": "Ho", "codopant": "Tl", "share": 50}, "added_cations_1e14_per_cm2": {"Ho": 3.63, "Tl": 3.63}, "method": "Learned potentials made this structure. NEP89 quenched the two films, and PET-MAD relaxed them, and then, with every mass set to 25 u, melted the middle of the stack at 5000 K, held it at 3200 K for 4.5 ps, cooled it to 1400 K in 9 ps and then to 100 K, and relaxed it. r²SCAN in our DFT code at 500 eV (PAW, Γ point, dipole correction) then relaxed it for up to 12 steps, towards 0.12 eV/Å. Atoms tagged 0 stayed where the potentials put them, and those tagged 2 moved as one body. The undoped stacks' and crystalline oxides' values were calculated beforehand in our DFT code, with the same PAW files. A threshold shift is the vacuum step of a blank, which is the same stack with a layer of HfO₂, less this stack's. The learned potential is poor for open 4f shells, so it melted Y in place of Ho, and only the DFT relaxation tells the two apart. There Ho is trivalent, with its 4f electrons held in the core, so their levels are left out of the gap.", "check_against_measurements": "This method missed its check: for six elements, differences between mean shifts were 0.32 V off, where 0.25 was allowed and predicting no change gives 0.44. That supports a large change's direction, and not its size. The other quantities are unchecked. No measured shift was compared for Ho. No measured shift was compared for Tl.", "limits": "There is no silicon channel, gate metal or fixed charge, and the layer was put at the interface by hand. The potentials have no explicit long-range electrostatics. PET-MAD's energies favour large dipoles more than r²SCAN's do, so it probably exaggerates differences between layers. The slab's free faces can set its gap. The melt's height is fixed by an assumed volume for each oxide, which the added thickness mostly repeats.", "note": "This is one small glass. Its step scatters from glass to glass by 0.6 to 1.2 V, depending on the layer, so only the mean of many is a prediction. A state's shares are as our DFT code divides it among the atoms, and another division would give other shares.", "caution": "Some of these results are doubtful; see the notes after them.", "zero_of_the_shifts": "The blank only adds HfO₂ to HfO₂, which should shift nothing, yet its vacuum step lies 0.26 ± 0.05 V from that of the stack with no layer, for an unknown cause. So the zero of these shifts is unsure by about that much, and those from the blank were mostly more negative than the measured ones.", "threshold_shift_of_all_cells_V": {"mean": -0.807, "standard_error": 0.076, "cells": 126, "mean_from_the_stack_with_no_layer": -0.536}, "r2SCAN": {"vacuum_step_hafnia_less_silica_eV": 1.04, "slab_gap_eV": 2.487, "highest_filled_state_shares": {"O": 0.68, "Si": 0.0, "Hf": 0.03, "Tl": 0.28, "Ho": 0.0}, "lowest_empty_state_shares": {"O": 0.42, "Si": 0.04, "Hf": 0.0, "Tl": 0.54, "Ho": 0.0}, "threshold_shift_V": -2.335, "largest_force_left_eV_per_angstrom": 0.075, "dopants": {"Ho": {"effective_coordination_number": 4.39, "oxygen_bond_angstrom": 2.173, "share_of_its_oxygens_on_Si": 0.47, "share_of_its_oxygens_on_Hf": 0.53}, "Tl": {"effective_coordination_number": 3.21, "oxygen_bond_angstrom": 2.604, "share_of_its_oxygens_on_Si": 0.67, "share_of_its_oxygens_on_Hf": 0.42}}, "Si_O_Si_bridges": 44, "oxygens_on_one_Si": 9, "O_O_bonds": 0}, "structure_from_the_learned_potentials": {"cell_angstrom": [10.5, 10.5, 29.0], "elements": "O O Si O O O O Si O O O Si O O O Si O Si Si O O O O O O O Si O Si Si O O O Si O O Si O Si O Si O O O O Si O O Si O Si O O O O Si O O Si O O Si Si O O Si Si O Si Si O O O O Hf O O O O O O O O O Hf Hf O Hf Hf O O Hf O Hf O O O Hf O Hf Hf O O O O O O Hf Hf O O O Hf Hf O O Hf O Hf O O Hf O O O Hf O O O O Hf Hf O Hf O O O Hf O O O O Hf Hf Tl O Tl O O O Tl O Ho Ho Tl Ho O Ho O O", "tags": "1000100110000110010010110010011010101111100110011111001110000100111100112212111222122212111221121121212122212211121212112222122111122211211121211111111111111111", "positions_angstrom": [[6.471, 9.822, 9.332], [10.329, 9.98, 5.341], [3.38, 1.358, 6.044], [6.757, 5.049, 8.238], [0.576, 9.008, 9.873], [6.169, 8.656, 5.541], [4.841, 9.188, 7.723], [4.172, 7.103, 10.897], [9.966, 3.388, 16.21], [3.032, 5.545, 5.116], [8.821, 7.913, 5.417], [7.364, 7.682, 6.084], [7.902, 3.769, 6.269], [7.851, 7.876, 10.43], [2.637, 2.107, 10.199], [0.332, 0.782, 6.159], [10.494, 8.426, 7.449], [3.897, 2.147, 9.13], [10.331, 9.633, 8.538], [9.469, 2.91, 8.265], [9.033, 5.346, 9.48], [4.723, 3.605, 8.865], [4.829, 5.898, 9.993], [4.845, 0.925, 9.664], [10.488, 4.592, 6.561], [1.016, 7.548, 5.15], [9.942, 4.053, 9.411], [3.54, 8.05, 5.778], [9.413, 3.357, 6.704], [10.338, 4.371, 15.014], [9.428, 6.501, 12.464], [0.295, 0.471, 7.763], [10.298, 3.525, 10.861], [10.304, 8.426, 5.819], [1.107, 5.316, 15.174], [1.853, 0.997, 5.724], [2.178, 9.073, 10.355], [4.857, 8.53, 10.425], [2.315, 1.276, 11.613], [7.467, 4.7, 12.861], [10.114, 2.737, 12.245], [9.912, 2.078, 5.837], [6.963, 6.157, 5.781], [6.697, 3.854, 10.572], [0.929, 4.675, 9.04], [3.625, 4.202, 5.882], [1.872, 6.428, 7.281], [4.693, 6.99, 12.384], [7.57, 8.705, 9.065], [3.034, 9.686, 9.176], [5.778, 4.661, 9.49], [8.506, 2.363, 12.144], [3.558, 1.579, 7.651], [3.666, 2.724, 5.192], [3.508, 1.577, 12.638], [4.752, 9.763, 9.249], [2.227, 10.128, 11.563], [4.324, 0.111, 5.577], [2.386, 6.914, 5.798], [5.187, 4.408, 6.25], [7.48, 7.823, 7.684], [8.305, 5.966, 13.474], [4.714, 9.126, 6.122], [2.556, 3.998, 7.106], [7.279, 7.101, 13.986], [7.157, 3.332, 12.071], [5.024, 1.246, 13.278], [0.804, 1.62, 12.156], [6.7, 4.818, 6.627], [1.29, 4.928, 7.517], [4.855, 1.416, 14.852], [8.812, 9.782, 8.936], [6.41, 5.837, 23.82], [1.16, 8.591, 22.059], [2.738, 3.61, 18.469], [1.152, 5.863, 21.868], [5.633, 10.316, 12.83], [1.228, 2.307, 18.105], [9.842, 4.656, 20.226], [4.664, 8.593, 22.047], [4.662, 0.618, 21.862], [6.41, 0.587, 23.815], [5.809, 5.532, 18.0], [2.908, 5.838, 23.814], [9.913, 9.711, 22.357], [8.158, 1.874, 23.452], [2.921, 4.946, 20.083], [8.159, 7.123, 23.449], [1.136, 0.837, 19.718], [2.857, 2.052, 20.015], [10.45, 7.529, 16.851], [4.66, 1.876, 23.446], [4.659, 3.341, 22.057], [4.608, 1.048, 19.739], [6.466, 4.616, 20.211], [9.91, 8.276, 23.884], [2.795, 8.139, 16.427], [8.178, 0.834, 19.696], [6.408, 8.278, 23.871], [4.89, 6.056, 19.7], [4.66, 7.128, 23.441], [8.258, 9.98, 18.175], [6.408, 3.028, 23.881], [4.565, 2.754, 18.228], [1.156, 3.339, 22.056], [9.907, 5.834, 23.82], [8.166, 8.588, 22.059], [9.836, 8.67, 18.343], [9.905, 4.458, 22.349], [9.906, 3.026, 23.877], [4.354, 7.73, 18.842], [1.048, 9.984, 18.158], [8.088, 6.094, 19.726], [2.906, 4.459, 22.349], [9.926, 9.956, 20.216], [2.913, 8.277, 23.87], [2.925, 9.006, 18.24], [9.913, 0.585, 23.828], [9.9, 3.358, 18.312], [6.476, 7.225, 20.181], [2.907, 3.027, 23.876], [2.913, 9.71, 22.346], [8.165, 0.612, 21.871], [4.661, 5.863, 21.864], [9.797, 7.251, 19.838], [1.158, 1.874, 23.448], [2.914, 0.586, 23.813], [4.549, 10.323, 18.106], [8.161, 2.223, 18.069], [6.412, 10.056, 20.254], [6.495, 3.492, 18.327], [6.41, 4.459, 22.351], [8.156, 3.334, 22.057], [1.157, 7.125, 23.448], [9.914, 1.976, 19.865], [6.414, 1.981, 19.812], [8.157, 5.862, 21.868], [0.916, 6.009, 19.855], [7.957, 7.396, 17.997], [1.766, 7.388, 18.769], [1.155, 0.616, 21.868], [2.861, 9.978, 20.181], [6.416, 9.71, 22.346], [1.698, 6.49, 16.721], [2.724, 0.509, 15.558], [2.537, 7.49, 10.703], [7.026, 1.442, 8.17], [0.866, 4.916, 18.175], [10.38, 3.572, 13.574], [6.654, 3.781, 16.283], [7.734, 1.686, 15.551], [3.173, 5.04, 17.15], [6.32, 8.387, 12.382], [7.427, 5.847, 16.469], [4.457, 4.134, 15.098], [9.856, 6.934, 10.532], [8.998, 5.377, 14.842], [6.305, 8.79, 18.588], [8.343, 4.784, 18.16], [5.957, 2.475, 12.676]]}, "structure_after_r2SCAN": {"cell_angstrom": [10.5, 10.5, 29.0], "elements": "O O Si O O O O Si O O O Si O O O Si O Si Si O O O O O O O Si O Si Si O O O Si O O Si O Si O Si O O O O Si O O Si O Si O O O O Si O O Si O O Si Si O O Si Si O Si Si O O O O Hf O O O O O O O O O Hf Hf O Hf Hf O O Hf O Hf O O O Hf O Hf Hf O O O O O O Hf Hf O O O Hf Hf O O Hf O Hf O O Hf O O O Hf O O O O Hf Hf O Hf O O O Hf O O O O Hf Hf Tl O Tl O O O Tl O Ho Ho Tl Ho O Ho O O", "tags": "1000100110000110010010110010011010101111100110011111001110000100111100112212111222122212111221121121212122212211121212112222122111122211211121211111111111111111", "positions_angstrom": [[6.462, 9.842, 9.31], [10.329, 9.98, 5.341], [3.38, 1.358, 6.044], [6.757, 5.049, 8.238], [0.559, 9.003, 9.868], [6.169, 8.656, 5.541], [4.841, 9.188, 7.723], [4.155, 7.127, 10.888], [9.921, 3.498, 16.259], [3.032, 5.545, 5.116], [8.821, 7.913, 5.417], [7.364, 7.682, 6.084], [7.902, 3.769, 6.269], [7.799, 7.89, 10.431], [2.626, 2.133, 10.192], [0.332, 0.782, 6.159], [10.494, 8.426, 7.449], [3.882, 2.156, 9.137], [10.331, 9.633, 8.538], [9.469, 2.91, 8.265], [9.159, 5.488, 9.275], [4.723, 3.605, 8.865], [4.804, 5.927, 9.962], [4.825, 0.929, 9.665], [10.488, 4.592, 6.561], [1.016, 7.548, 5.15], [9.948, 4.113, 9.38], [3.54, 8.05, 5.778], [9.413, 3.357, 6.704], [10.249, 4.463, 15.039], [9.266, 6.418, 12.45], [0.295, 0.471, 7.763], [10.133, 3.738, 10.91], [10.304, 8.426, 5.819], [0.978, 5.463, 15.141], [1.853, 0.997, 5.724], [2.158, 9.102, 10.356], [4.855, 8.548, 10.416], [2.249, 1.333, 11.618], [7.31, 4.668, 12.939], [10.033, 2.838, 12.253], [9.912, 2.078, 5.837], [6.963, 6.157, 5.781], [6.743, 3.941, 10.544], [0.992, 4.55, 9.024], [3.625, 4.202, 5.882], [1.872, 6.428, 7.281], [4.666, 7.007, 12.372], [7.553, 8.716, 9.061], [3.023, 9.696, 9.169], [5.762, 4.688, 9.487], [8.447, 2.395, 12.124], [3.558, 1.579, 7.651], [3.666, 2.724, 5.192], [3.401, 1.612, 12.684], [4.741, 9.773, 9.251], [2.151, 10.188, 11.532], [4.324, 0.111, 5.577], [2.386, 6.914, 5.798], [5.187, 4.408, 6.25], [7.48, 7.823, 7.684], [8.155, 5.95, 13.509], [4.714, 9.126, 6.122], [2.556, 3.998, 7.106], [7.169, 7.14, 13.961], [7.089, 3.345, 12.055], [4.955, 1.304, 13.246], [0.722, 1.735, 12.051], [6.7, 4.818, 6.627], [1.29, 4.928, 7.517], [4.963, 1.605, 14.802], [8.806, 9.776, 8.922], [6.358, 5.945, 23.863], [1.108, 8.699, 22.102], [2.682, 3.714, 18.503], [1.1, 5.972, 21.911], [5.491, 10.335, 12.82], [1.163, 2.417, 18.168], [9.794, 4.766, 20.258], [4.612, 8.701, 22.091], [4.61, 0.726, 21.906], [6.358, 0.695, 23.858], [5.708, 5.631, 18.033], [2.856, 5.947, 23.857], [9.861, 9.819, 22.4], [8.106, 1.982, 23.496], [2.885, 5.072, 20.088], [8.107, 7.231, 23.493], [1.08, 0.934, 19.769], [2.802, 2.163, 20.057], [10.356, 7.608, 16.888], [4.608, 1.984, 23.489], [4.607, 3.45, 22.1], [4.541, 1.136, 19.786], [6.413, 4.738, 20.24], [9.858, 8.384, 23.928], [2.736, 8.18, 16.461], [8.111, 0.94, 19.751], [6.356, 8.386, 23.915], [4.847, 6.183, 19.773], [4.608, 7.236, 23.484], [8.192, 10.09, 18.223], [6.356, 3.136, 23.924], [4.496, 2.818, 18.24], [1.104, 3.447, 22.1], [9.855, 5.942, 23.863], [8.114, 8.696, 22.102], [9.772, 8.784, 18.388], [9.853, 4.566, 22.393], [9.854, 3.134, 23.92], [4.303, 7.839, 18.894], [0.986, 10.073, 18.204], [8.047, 6.213, 19.793], [2.854, 4.567, 22.393], [9.866, 10.061, 20.249], [2.861, 8.386, 23.914], [2.86, 9.081, 18.255], [9.861, 0.694, 23.872], [9.84, 3.468, 18.383], [6.435, 7.351, 20.224], [2.855, 3.135, 23.92], [2.861, 9.819, 22.389], [8.113, 0.72, 21.915], [4.609, 5.971, 21.907], [9.756, 7.358, 19.868], [1.106, 1.983, 23.492], [2.862, 0.695, 23.857], [4.493, 10.421, 18.112], [8.096, 2.338, 18.122], [6.348, 10.167, 20.281], [6.413, 3.591, 18.385], [6.358, 4.568, 22.394], [8.104, 3.443, 22.1], [1.105, 7.233, 23.492], [9.854, 2.082, 19.916], [6.339, 2.095, 19.864], [8.105, 5.97, 21.911], [0.87, 6.113, 19.902], [7.879, 7.502, 18.05], [1.714, 7.475, 18.794], [1.103, 0.724, 21.911], [2.817, 10.084, 20.198], [6.364, 9.819, 22.389], [1.6, 6.572, 16.748], [3.008, 0.974, 15.991], [2.534, 7.53, 10.705], [7.029, 1.521, 8.312], [0.809, 5.028, 18.212], [10.298, 3.626, 13.606], [6.602, 3.896, 16.339], [7.727, 1.849, 15.624], [3.061, 5.037, 17.06], [6.239, 8.432, 12.442], [7.376, 5.948, 16.578], [4.452, 4.376, 15.092], [9.756, 6.975, 10.594], [8.865, 5.413, 14.875], [6.246, 8.89, 18.641], [8.278, 4.9, 18.214], [5.842, 2.446, 12.443]]}, "notes_on_the_results": {"known_limit": "Where our DFT code holds a lanthanide's 4f shell in the core, it uses pslibrary's PAW files with an added f projector. That projector was set by agreement with VASP, so a repeat in VASP isn't wholly independent. "}, "run_times": ["melt and quench of 2 cells with the learned potential PET-MAD, 64 runs (160 atoms): 2,707 to 10,926 s each on 4 vCPUs (AMD EPYC, Intel Xeon).", "r²SCAN relaxation in our DFT code, 126 runs (160 atoms): 123 to 1,698 s each on 16 vCPUs (AMD EPYC, Intel Xeon).", "HSE06 single point in our DFT code, 4 runs (160 atoms): 469 to 783 s each on 16 vCPUs (AMD EPYC, Intel Xeon)."]}